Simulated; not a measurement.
{"stack_from_the_bottom_up": "W(001) | 4 atomic planes of TiN(001) | W(001)", "subject": "The electrical resistance and the adhesion of a thin crystalline layer between two conductors, as at the floor of a via in a chip's wiring.", "series": ["Conductors on both sides of 4 atomic planes of TiN(001) (what changes is the conductor, and with it the match of the lattices)"], "method": {"structure": "Plane-wave PAW r²SCAN in our DFT code, at 0 K, with a smooth cutoff centred on 510 eV and no spin–orbit coupling. The slab has 44 atoms and 19 Å², with vacuum beyond it and a dipole correction. Its crystals share one plane lattice, at which each bulk was relaxed along the normal. Each lead's outer planes keep that bulk's spacing, and the upper ones move as one block. The rest was relaxed with 42 k-points in the plane and 0.2 eV of Gaussian smearing, without spin.", "search": "The learned potentials PET-MAD-XS and PET-MAD proposed forms, in 360 relaxations and short anneals. Those varied each crystal's translation and twin, and the number of each lead's atoms at its face (by whole formula units), which come from or go to its bulk. 2 of 2 independent searches ended within 0.01 J/m² of PET-MAD's lowest. r²SCAN relaxed 1 form, and the lowest that kept both leads' crystals whole is given. The faces, their terminations and orientation, and the repeat were chosen, and not searched. The interfaces were kept sharp, so mixing and reaction weren't tried.", "resistance": "Landauer transmission at zero bias between two semi-infinite perfect crystals, from plane-wave PAW DFT in our DFT code, in r²SCAN, PBEsol, LAK (the meta-GGA of Lebeda, Aschebrock and Kümmel) and PBEsol+SOC (with spin–orbit coupling), all on one structure. The junction's potential comes from a slab of 68 atoms, with about 15 Å or more of each crystal, k-points that span 38 Å or more, a Gaussian smearing of 0.1 eV and no search for lower electronic states. Each crystal's potential comes from a bulk run of its own. The plane waves fade out smoothly around 510 eV in r²SCAN, 480 eV in PBEsol, 570 eV in LAK and 480 eV in PBEsol+SOC. The conductance per area, G, is averaged over the electrons' energies at 300 K, with the atoms at rest, and is summed over 244 inequivalent k-points in r²SCAN, on a fixed mesh of 22×22. With G₁ and G₂ the perfect crystals' ballistic conductances, the specific resistance is 1/G − (1/G₁ + 1/G₂)/2, a formula that takes the arriving electrons' directions to be randomised. 1 fΩ m² is 10⁻¹⁵ Ω m².", "adhesion": "The work of adhesion parts two materials. A bare lead is left with a perfect, pure face, for which any atoms come from or go to its bulk, and a film stays on its other side. The stack has the same layers from both ends, so only its upper side was parted. Each half keeps the stack's plane lattice, and was shaken and relaxed by r²SCAN, with no search for reconstructions. The energies are single points with 86 k-points and 0.15 eV of smearing, extrapolated to none, each with a search for lower electronic states, which tries other magnetic orders in r²SCAN only. PBEsol and RPBE use r²SCAN's structures, scaled evenly to their own mean volume of the two leads."}, "checks_and_errors": {"resistance": "This method missed its lab check. On sharp joins of 27 pairs of elemental metals, the main method differed from the resistances measured in cold, mostly sputtered multilayers by a factor of 1.8 on average, with 16 too high, and several off by over threefold. A magnet counted by a quarter of the sum of its two spins' resistances. Without the 4 pairs that mix most in those samples the mean factor was 1.6. Where two pairs' measurements differ by over 75%, it ordered them rightly 83% of the time. Through a layer of h-BN it was many orders of magnitude under the one measurement, whose transferred sheet may not have been in clean contact. We found no usable measurement for a conducting liner, a residue or a compound's join. As a second code, SIESTA with TBtrans repeated 88 of our smaller junctions in PBEsol, on the same structures and by the same formula. Of those, 53 had a liner or residue, and 81 were drawn at random. It gave no result on 2 more. It hadn't finished 2 more. Our DFT code's whole resistance differed from SIESTA's by a median 1.9%, and by at most 17%.", "adhesion": "Works of adhesion missed our lab check, on 12 similar pairs, nearly all with Cu. Clean cells at 0 K differed from the measurements, most of which were made hot, by 99% of their size on average (10 too high).", "our_tests_of_these_stacks": "In 12 stacks, longer leads with refined k-points moved the resistance by under 4%, but by 9% through graphene. In eight, denser k-points moved the work by under 1%. Relaxing 4 Å more of each lead moved the work by up to 3%, and the resistance by up to 4% in six joins and by 5, 9 and 21% through three crystalline films. In 11 such stacks drawn at random, a search of twice the effort from another seed found a form over 0.01 J/m² lower once, by 0.08 J/m². The match matters more: Mo(001) | TiN(001) | Mo(001) had about three times the resistance and twice the adhesion with Mo[100] along TiN[110], atom for atom, as with their cube axes aligned, at 8:9 cells.", "limits": "The film has no vacancies or grain boundaries, and its atoms are at rest, so it lacks a real film's own resistivity, and its resistance needn't rise with its thickness. A real liner is often amorphous, off its formula or oxidised. A small repeat has no widely spaced misfit dislocations, and fixes the crystals' orientation and strain."}, "layers_in_r²SCAN": {"lower W": {"crystal": "bcc", "surface_cells": 2, "principal_strains_in_the_plane_percent": [-2.8, -2.8], "strain_along_the_normal_percent": 2.3}, "TiN": {"crystal": "rock salt", "surface_cells": 2, "principal_strains_in_the_plane_percent": [2.9, 2.9], "height_from_its_lowest_atom_to_its_highest_A": 6.36, "mean_and_largest_distance_of_an_atom_from_its_crystal's_site_A": [0.04, 0.08], "least_angle_between_its_closest_rows_of_metal_atoms_and_those_of_the_crystal_below_deg": 0}, "upper W": {"crystal": "bcc", "surface_cells": 2, "principal_strains_in_the_plane_percent": [-2.8, -2.8], "strain_along_the_normal_percent": 2.3, "least_angle_between_its_closest_rows_of_metal_atoms_and_those_of_the_crystal_below_deg": 0}, "atoms_added_to_the_lower_and_the_upper_lead's_perfect_face": [0, 0]}, "resistance": {"by_method": {"r²SCAN": {"specific_resistance_fOhm_m2": 6.94, "conductance_per_fOhm_m2": 0.1249, "perfect_crystal's_ballistic_conductance_per_fOhm_m2": 0.941, "percent_of_channels_reflected": 86.7, "change_in_the_resistance_on_every_other_k_point_percent": -3.0}, "PBEsol": {"specific_resistance_fOhm_m2": 6.03, "conductance_per_fOhm_m2": 0.143, "perfect_crystal's_ballistic_conductance_per_fOhm_m2": 1.04, "percent_of_channels_reflected": 86.3, "change_in_the_resistance_on_every_other_k_point_percent": -0.8}, "LAK": {"specific_resistance_fOhm_m2": 7.72, "conductance_per_fOhm_m2": 0.1117, "perfect_crystal's_ballistic_conductance_per_fOhm_m2": 0.812, "percent_of_channels_reflected": 86.2, "change_in_the_resistance_on_every_other_k_point_percent": -1.7}, "PBEsol+SOC": {"specific_resistance_fOhm_m2": 6.64, "conductance_per_fOhm_m2": 0.1284, "perfect_crystal's_ballistic_conductance_per_fOhm_m2": 0.869, "percent_of_channels_reflected": 85.2, "change_in_the_resistance_on_every_other_k_point_percent": 4.5}}, "range_across_methods_as_percent_of_their_mean": 24.7, "what_it_adds_to_a_via_of_10_by_10_nm_in_r²SCAN_ohm": 69.4}, "adhesion": {"TiN | upper W": {"work_of_adhesion_J_m2": {"r²SCAN": 5.49, "PBEsol": 5.66, "RPBE": 4.62}, "work_functions_of_the_parted_faces_in_r²SCAN_eV": {"lower half": 2.81, "upper half": 4.44}}}, "with_copper_for_comparison": {"Cu(111) | 4 atomic planes of TiN(001) | Cu(111)": {"specific_resistance_fOhm_m2": {"r²SCAN": 2.28, "PBEsol": 2.24, "LAK": 2.31}, "work_of_adhesion_J_m2": {"r²SCAN": 1.35, "PBEsol": 1.46, "RPBE": 0.74}}}, "bonds_and_charges_in_r²SCAN": {"lower W | TiN": {"spacing_of_the_two_first_layers_A": 1.98, "their_ranges_of_heights_A": [0.0, 0.12], "pairs_of_the_two_materials": {"W-N": {"shortest_A": 2.04, "within_2.59_A": {"per_nm2": 10.5, "mean_A": 2.04}}, "W-Ti": {"shortest_A": 2.91, "within_3.48_A": {"per_nm2": 42.1, "mean_A": 2.91}}}, "atoms_at_the_interface": {"lower W": {"W": {"atoms": 2, "mean_bader_charge_e": 0.04, "mean_hirshfeld_moment_muB": 0.0}}, "TiN": {"Ti": {"atoms": 2, "mean_bader_charge_e": 1.65, "mean_hirshfeld_moment_muB": 0.0}, "N": {"atoms": 2, "mean_bader_charge_e": -1.8, "mean_hirshfeld_moment_muB": 0.0}}}}, "TiN | upper W": {"spacing_of_the_two_first_layers_A": 1.98, "their_ranges_of_heights_A": [0.12, 0.0], "pairs_of_the_two_materials": {"N-W": {"shortest_A": 2.04, "within_2.59_A": {"per_nm2": 10.5, "mean_A": 2.04}}, "Ti-W": {"shortest_A": 2.91, "within_3.48_A": {"per_nm2": 42.1, "mean_A": 2.91}}}, "atoms_at_the_interface": {"TiN": {"Ti": {"atoms": 2, "mean_bader_charge_e": 1.65, "mean_hirshfeld_moment_muB": 0.0}, "N": {"atoms": 2, "mean_bader_charge_e": -1.8, "mean_hirshfeld_moment_muB": 0.0}}, "upper W": {"W": {"atoms": 2, "mean_bader_charge_e": 0.04, "mean_hirshfeld_moment_muB": 0.0}}}}, "the leads' deeper relaxed planes": {"lower W": {"W": {"atoms": 6, "mean_bader_charge_e": 0.0, "mean_hirshfeld_moment_muB": 0.0}}, "upper W": {"W": {"atoms": 6, "mean_bader_charge_e": 0.0, "mean_hirshfeld_moment_muB": 0.0}}}, "net_bader_charge_e_per_nm2": {"lower W": 0.5, "TiN": -1.1, "upper W": 0.5}}, "notes": ["r²SCAN found moments of up to 0.3 μB in the stack, counting the slab's far faces. The other methods' single points lost them, so those moments may be an artefact of r²SCAN."], "structure": {"about": "The relaxed slab. Its first 6 atoms and its next 6 are perfect crystal, which the lower and the upper lead continue.", "cell_A": [[4.3569, 0.0, 0.0], [0.0, 4.3569, 0.0], [0.0, 0.0, 43.0]], "atoms_A": [["W", 2.178, 0.0, 9.741], ["W", 0.0, 2.178, 9.741], ["W", 0.0, 0.0, 8.12], ["W", 2.178, 2.178, 8.12], ["W", 2.178, 0.0, 6.5], ["W", 0.0, 2.178, 6.5], ["W", 0.0, 0.0, 32.819], ["W", 2.179, 2.179, 32.819], ["W", 2.179, 0.0, 34.439], ["W", 0.0, 2.179, 34.439], ["W", 0.0, 0.0, 36.059], ["W", 2.179, 2.179, 36.059], ["W", 2.178, 0.0, 16.177], ["W", 0.0, 2.179, 16.177], ["W", 0.0, 0.0, 14.618], ["W", 2.178, 2.178, 14.618], ["W", 2.178, 0.0, 12.971], ["W", 0.0, 2.178, 12.971], ["W", 0.0, 0.0, 11.371], ["W", 2.178, 2.178, 11.371], ["Ti", 2.178, 2.179, 18.101], ["Ti", 0.0, 0.0, 18.101], ["N", 2.178, 0.0, 18.22], ["N", 0.0, 2.179, 18.22], ["Ti", 2.178, 0.0, 20.197], ["Ti", 0.0, 2.179, 20.197], ["N", 2.178, 2.179, 20.241], ["N", 0.0, 0.0, 20.241], ["Ti", 2.178, 2.179, 22.361], ["Ti", 0.0, 0.0, 22.361], ["N", 2.178, 0.0, 22.317], ["N", 0.0, 2.179, 22.317], ["Ti", 2.178, 0.0, 24.458], ["Ti", 0.0, 2.179, 24.458], ["N", 2.178, 2.179, 24.339], ["N", 0.0, 0.0, 24.339], ["W", 0.0, 0.0, 26.382], ["W", 2.179, 2.179, 26.382], ["W", 2.179, 0.0, 27.941], ["W", 0.0, 2.179, 27.941], ["W", 0.0, 0.0, 29.588], ["W", 2.179, 2.179, 29.588], ["W", 2.179, 0.0, 31.189], ["W", 0.0, 2.179, 31.189]]}, "run_times": ["r²SCAN relaxation of a bulk crystal, in our DFT code (1 atoms): 7 s on 16 vCPUs (AMD EPYC).", "r²SCAN relaxation of a bulk crystal, in our DFT code (2 atoms): 6 s on 8 vCPUs (AMD EPYC).", "r²SCAN relaxation of the bulk crystals on their common plane lattice, in our DFT code (1 atoms): 57 s on 16 vCPUs (AMD EPYC).", "search for the stack's forms with the learned potentials PET-MAD-XS and PET-MAD, 2 runs (44 atoms): 135 to 150 s each on 16 vCPUs (AMD EPYC, Intel Xeon).", "r²SCAN relaxation of the stack, in our DFT code (44 atoms): 201 s on 16 vCPUs (AMD EPYC).", "r²SCAN single point, in our DFT code, 3 runs (14 to 44 atoms): 930 to 2,222 s each on 16 vCPUs (AMD EPYC, Intel Xeon).", "r²SCAN relaxation of one of the parted halves, in our DFT code, 2 runs (14 to 30 atoms): 36 to 53 s each on 16 vCPUs (AMD EPYC).", "PBEsol relaxation of a bulk crystal, in our DFT code (1 atoms): 13 s on 16 vCPUs (Intel Xeon).", "PBEsol single point, in our DFT code, 3 runs (14 to 44 atoms): 132 to 682 s each on 16 vCPUs (AMD EPYC, Intel Xeon).", "RPBE relaxation of a bulk crystal, in our DFT code (1 atoms): 6 s on 16 vCPUs (AMD EPYC).", "RPBE single point, in our DFT code, 3 runs (14 to 44 atoms): 71 to 929 s each on 16 vCPUs (AMD EPYC, Intel Xeon).", "r²SCAN transmission in our DFT code (68 atoms): 671 s on 16 vCPUs (AMD EPYC).", "PBEsol transmission in our DFT code (68 atoms): 368 s on 16 vCPUs (AMD EPYC).", "LAK transmission in our DFT code (68 atoms): 669 s on 16 vCPUs (AMD EPYC).", "PBEsol+SOC transmission in our DFT code (68 atoms): 1,419 s on 32 vCPUs (AMD EPYC)."]}